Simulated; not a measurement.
{"fragment": "CHCHCHCHCHCH", "formula": "C6H6", "face": "Rh(100)", "about": "Part of a network of reactions for the thermal atomic layer deposition of Rh on itself. The slab was cut from the crystal at rev-vdW-DF2's lattice (a = 3.811 Å), and is 7.6 Å thick, with its lowest 60% of atoms held. In rev-vdW-DF2 its surface energy is 14% above that of the lowest face that was tried, (111). In rev-vdW-DF2's tests of this slab with Cl, CO and an adatom, a finer k-mesh than the energies' moved an energy of adsorption by up to 0.01 eV (0.6%), a wider cell (where the site was the same) by 0.007 eV (0.4%), and more held layers by 0.02 eV (1.1%), where the percentages are of those energies' mean size.", "method": "Plane-wave PAW DFT. rev-vdW-DF2 made the structures and vibrations, from starts that learned potentials proposed, and r²SCAN+rVV10, optB88-vdW and RPBE are single points on those structures. optB88-vdW is close kin to rev-vdW-DF2, so their agreement shows little, and RPBE has no dispersion, so it binds large fragments too weakly. A star marks what is adsorbed. Each fragment is alone in its cell on a clean face, where a film that grows is crowded and rough. Energies are electronic, with no zero-point energy unless they say so. The slab is Rh80, with its lowest 48 atoms held, in a cell of 1.16 nm² by 22.5 Å, with a dipole correction. Its k-mesh is 2×2 shifted for structures and 3×3 for energies, which are extrapolated from a Gaussian smearing of 0.2 eV. Each energy had a search for lower electronic states. rev-vdW-DF2's also tested for a magnet, and the other methods have spin only where it found one. Free molecules and solids were relaxed in rev-vdW-DF2 too, in cells and meshes of their own, and each method has one cutoff for them and the slab. Atoms count as bonded within 1.22 times the sum of their covalent radii plus 0.1 Å, and hollows of different stacking aren't told apart. Wavenumbers are with the slab held still, so by the reduced mass the stretch of a bond to one of its atoms is too low, by up to about half where that atom is much the lighter.", "search": "The learned potential PET-MAD relaxed 112 starts, which were made by docking it at random sites. It then tried 96 changes to the lowest. Another learned potential relaxed 144 more starts. DFT relaxed 4 of the proposed structures.", "known_errors": ["Against 9 binding energies of H, O and small molecules on Ru, Rh and Ir, derived from measurements, the mean absolute error was 0.33 eV (29% of the mean size) in rev-vdW-DF2, 0.49 (43%) in r²SCAN+rVV10, 0.33 (29%) in optB88-vdW and 0.29 (25%) in RPBE. In rev-vdW-DF2, all of them were too strong. RPBE's error is mostly that of NH₃ and two alkanes, which it binds too weakly or not at all. In rev-vdW-DF2, 7 differences between them of over 0.2 eV (0.61 on average) were 25% off, and 100% had the right sign. So rev-vdW-DF2 missed our pass mark (0.2 eV and 25%, with differences under 50% off and 85% right in sign). Trends between faces are barely tested. No measured case had a halogen, a precursor or a large ligand, or was on Mo or a compound.", "A random 75 early fragments were searched again, about three times as hard and from another seed. In rev-vdW-DF2 that found a state over 0.1 eV lower (3% of a mean formation energy) in 6 of them, by at most 0.8 eV. The larger ones among them had had about 50 to 65 starts on PET-MAD, where later ones have 112."], "first_starts_that_became_something_else_on_PET-MAD": {"CHCHCHCHCHC* + H*": 8, "C6H6*": 6, "CHCHCHCCHCH* + H*": 5, "CHCHCHCHCCH* + H*": 4, "others": 4}, "formation_energy_eV": {"reaction": "6 CH4(g) → CHCHCHCHCHCH* + 9 H2(g)", "rev-vdW-DF2": 4.24, "r²SCAN+rVV10": 4.64, "optB88-vdW": 4.34, "RPBE": 6.64, "range": "2.40 eV, 48% of their mean size (0.40 eV without RPBE)", "signs": "agree"}, "in_rev-vdW-DF2": {"bonded": "C to 2 Rh (×2); C to 1 Rh (×4)", "bonds_to_the_slab_Å": {"C1–Rh(s)": [2.01, 2.11], "C3–Rh(s)": [2.27], "C5–Rh(s)": [2.11], "C7–Rh(s)": [2.11], "C9–Rh(s)": [2.27], "C11–Rh(s)": [2.01, 2.11]}, "own_bonds_Å": {"C1–C3": 1.43, "C3–C5": 1.46, "C5–C7": 1.47, "C7–C9": 1.46, "C9–C11": 1.43}, "bader_charge_e": -0.5, "bader_charges_e": {"C1": -0.23, "C3": -0.08, "C5": -0.07, "C7": -0.07, "C9": -0.08, "C11": -0.23}, "work_function_eV": {"clean": 5.37, "with_it": 4.65}, "d_band_centre_of_the_bonded_atoms_when_clean_eV": -1.69, "largest_move_of_a_slab_atom_Å": 0.14, "wavenumbers_cm-1": "101 183 233 311 331 347 350 455 480 505 511 587 654 726 727 776 822 853 914 918 951 1033 1092 1117 1199 1210 1255 1351 1354 1361 2955 2956 2964 2967 2998 2999", "poses_and_their_eV_above_it_on_the_structures_mesh": [["C to 2 Rh (×2); C to 1 Rh (×4)", 0.0], ["C to 2 Rh (×3); C to 1 Rh (×3); H to 1 Rh", 0.18], ["C to 2 Rh (×2); C to 1 Rh (×4)", 0.33], ["C to 2 Rh (×4); H to 1 Rh; C to 1 Rh (×2)", 0.37]], "structure_Å": "C1 0.00 0.00 1.64; H2 -0.05 -0.93 2.23; C3 0.90 1.01 2.10; H4 1.68 0.69 2.81; C5 0.74 2.45 2.00; H6 1.50 3.04 2.53; C7 -0.61 3.03 1.99; H8 -1.38 2.45 2.53; C9 -0.77 4.48 2.10; H10 -1.55 4.80 2.81; C11 0.13 5.49 1.64; H12 0.18 6.41 2.23; Rh(s) -1.29 0.05 0.10; Rh(s) 1.46 0.03 0.12; Rh(s) 1.42 2.73 0.01; Rh(s) -1.29 2.76 0.01; Rh(s) -1.34 5.46 0.12; Rh(s) 1.41 5.43 0.10"}, "run_times": ["a search for a fragment's poses with the learned potential PET-MAD (92 atoms): 902 s on 16 vCPUs (AMD EPYC).", "relaxations with a learned potential, and not DFT (92 atoms): 10 s on one shared H100.", "rev-vdW-DF2 relaxation of a slab, 5 runs (80 to 92 atoms): 67 to 127 s each on 16 vCPUs (AMD EPYC, Intel Xeon).", "rev-vdW-DF2 single point on a slab, with a search for lower electronic states, 3 runs (80 to 92 atoms): 26 to 1,219 s each on 16 vCPUs (AMD EPYC, Intel Xeon).", "r²SCAN+rVV10 single point on a slab, with a search for lower electronic states, 2 runs (80 to 92 atoms): 200 to 309 s each on 16 vCPUs (AMD EPYC, Intel Xeon).", "optB88-vdW single point on a slab, with a search for lower electronic states, 2 runs (80 to 92 atoms): 90 to 98 s each on 16 vCPUs (AMD EPYC, Intel Xeon).", "RPBE single point on a slab, with a search for lower electronic states, 2 runs (80 to 92 atoms): 41 to 68 s each on 16 vCPUs (Intel Xeon).", "rev-vdW-DF2 force constants of an adsorbate by finite differences in the DFT code, 2 runs (92 atoms): 1,539 to 2,224 s each on 16 vCPUs (Intel Xeon)."]}